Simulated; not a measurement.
{"formula": "RaMnI4", "space_group": "I4_1/amd", "property": "relaxed structure and formation energy", "method": {"name": "r²SCAN+U+rVV10 (U = 1.7 eV on Mn)", "program": "our DFT code", "known_error": "On oxides and halides with a U in our tests, it missed measured formation enthalpies by 0.03 eV per atom and volumes by 2% on average."}, "notes": ["DFT took every step of the relaxation. No distortion of lower symmetry was looked for, except any that an order of spins or orbitals brings, so the crystal may be unstable against one.", "The values with spin–orbit coupling rest on a further run, with no atom moved and the spins started along c. All the others leave it out. In our tests on six compounds, our DFT code and VASP differed by 0.01 eV per atom on average in the coupling's effect on the formation energy.", "The hull is built from a list of measured and predicted phases of these elements, in the same method. Most of those were relaxed by a learned potential and then loosely by DFT, which in a few left the potential's cell as it was.", "The energies of the metals with a U, and of O₂, F₂ and Cl₂, each have a shift that is fitted to measured formation enthalpies.", "The formation energy is relative to bcc Ra, Mn's fitted energy and solid I₂.", "Our list of phases has no other structure of this formula, so none was compared.", "Nearly all the compounds of Ra from which the hull is built are copies of like elements' compounds, so a missing competing phase is likelier than usual.", "Radium has no stable isotope, so this crystal is radioactive.", "In our tests on five chlorides and bromides, the gap in r²SCAN with a U was up to 1.5 eV too narrow.", "With spin–orbit coupling a gap in r²SCAN+U+rVV10 is usually too narrow, so it needn't be nearer the real one than the gap without.", "r²SCAN+U+rVV10 can choose the wrong magnetic order, or give one to a crystal that really has none."], "structure": {"origin_choice": 2, "cell": {"a": 11.156, "c": 9.55}, "sites": [["Ra", "4a", 0, 0.75, 0.125], ["Mn", "4b", 0, 0.25, 0.375], ["I", "16h", 0, 0.0641, 0.194]], "relaxed_in": "r²SCAN+U+rVV10 (U = 1.7 eV on Mn)", "before_relaxation": {"source": "a guess, made by putting other elements into another crystal's structure, with its cell estimated from like compounds, by learned potentials and a fit to DFT's volumes", "space_group": "I4_1/amd", "origin_choice": 2, "cell": {"a": 11.877, "c": 8.62}, "sites": [["Ra", "4a", 0, 0.75, 0.125], ["Mn", "4b", 0, 0.25, 0.375], ["I", "16h", 0, 0.064, 0.1934]]}}, "values": {"formation_energy_eV_per_atom": -1.367, "energy_above_hull_meV_per_atom": 89, "band_gap_eV": 3.95, "gap_is_direct": true, "least_direct_gap_eV": 3.95, "density_g_per_cm3": 4.41, "volume_Å3_per_atom": 49.53, "magnetic_order": "antiferromagnetic", "kind_of_order_is_decided_in_this_method": true, "net_moment_μB_per_formula_unit": 0.0, "formation_energy_with_spin_orbit_eV_per_atom": -1.349, "band_gap_with_spin_orbit_eV": 3.69, "dimensions_of_bonding": 3, "is_polar": false, "nearest_neighbours_Å": {"Mn–I": 2.7, "Ra–I": 3.57}, "neighbours": {"Ra": "8 I (4 at 3.57 and 4 at 3.69 Å)", "Mn": "4 I at 2.70 Å [MnI₄ tetrahedron, angles 100 to 114°]", "I": "1 Mn at 2.70 Å and 2 Ra at 3.57 and 3.69 Å"}, "lowest_mixture_of_other_formulas": [{"formula": "MnI2", "space_group": "P-3m1", "share_of_atoms": 0.5, "formation_energy_eV_per_atom": -0.848, "structure_is_from": "the Materials Project"}, {"formula": "RaI2", "space_group": "Pnma", "share_of_atoms": 0.5, "formation_energy_eV_per_atom": -2.064, "structure_is_by_analogy": true}], "energy_above_that_mixture_meV_per_atom": 89}, "notes_on_the_results": {"notes": ["The lowest orders that were compared lie within 1 meV per magnetic atom of each other, so in this method the crystal would order only below about 10 K, if at all, unless other pairs of spins couple more strongly.", "Through its 8 I, Ra shares edges with 4 Ra and 2 Mn, and corners with 4 Mn. Through its 4 I, Mn shares edges with 2 Ra, and corners with 4 Ra.", "Occupations of the d shells' natural orbitals, out of 1 for each spin, with U = 1.7 eV on Mn: Mn, majority 1.00 × 5 and minority 0.08 × 2, 0.07, 0.03 × 2.", "The band gap is direct, at Γ."]}, "run_times": {"relaxation_and_ground_state": ["Our DFT code, r²SCAN+U+rVV10 single point, 6 runs (12 atoms, spin-polarised): from 71 s (16 k-points, light settings) to 2.7 min (3×3×3 k-mesh) on 4 vCPUs (Intel Xeon), summing to 10 min.", "Our DFT code, r²SCAN+U+rVV10 single point, 4 runs (24 atoms, spin-polarised, light settings): from 53 s (8 k-points) to 1.9 min (16 k-points) on 16 vCPUs (Intel Xeon), summing to 4.9 min.", "Our DFT code, r²SCAN+U+rVV10 relaxation, 4 runs (12 atoms, spin-polarised): from 67 s (3×3×3 k-mesh, 2 steps) to 5.9 min (3×3×3 k-mesh, 12 steps) on 16 vCPUs (Intel Xeon), summing to 10 min.", "Our DFT code, r²SCAN+U+rVV10 single point with band energies, 3 runs (12 atoms, spin-polarised): from 64 s (16 k-points, bands at 8 k-points) to 2.6 min (4×4×4 k-mesh, bands at 25 k-points) on 16 vCPUs (Intel Xeon), summing to 5.5 min.", "Our DFT code, r²SCAN+U+rVV10+SOC single point with band energies, 2 runs (12 atoms, 16 k-points): 4.5 min (bands at 8 k-points) and 9.5 min (with a search for the band edges over many further k-points) on 16 vCPUs (Intel Xeon).", "Together these used 10 vCPU-hours."]}}